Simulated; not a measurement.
{"formula": "MgAl2VO6", "space_group": "P1", "property": "effective masses", "method": {"name": "r²SCAN+U without spin–orbit coupling or phonons, as the bare bands' conductivity masses, averaged over each edge's carriers at 300 K", "program": "The DFT code and BoltzTraP2 26.3.1"}, "notes": ["A carrier's mass is the harmonic mean over directions.", "The distance to the next band is the least at one k-point, among the states within 0.1 eV of the edge.", "A density-of-states mass is that of one band with both spins which would hold as many carriers.", "The moments are held in their order, which a real crystal may have lost at 300 K. Another order, even of nearly the same energy, can halve or double a heavy mass.", "These masses can depend strongly on the U, and with the same U two codes differed by a quarter in one of our tests. Real carriers in such a crystal may hop as small polarons, which are left out.", "Coordinates of k are in the reciprocal axes of the conventional cell.", "The remaining notes are on the crystal's structure and ground state.", "r²SCAN+U can choose the wrong magnetic order, or give one to a crystal that really has none.", "A U can give moments to a compound with one d electron that really has none, as it does the metal SrVO₃, and VO₂, whose ions really pair."], "caution": "Some of these results are doubtful; see the notes after them.", "values": {"electron_mass_mₑ": 7.2, "electron_masses_by_direction_mₑ": {"at 6° from a": 3.3, "at 16° from [011]": 15, "at 23° from [01−1]": 21}, "electron_density_of_states_mass_mₑ": 8.0, "effective_density_of_conduction_states_at_300_K_per_cm3": 5.7e+20, "conduction_bottom_at": "zone-boundary point k = (0.5, 0.5, 0)", "distance_to_the_next_conduction_band_of_its_spin_eV": 0.09, "distance_to_the_conduction_bottom_of_the_other_spin_eV": 0.77, "hole_mass_mₑ": 13, "hole_masses_by_direction_mₑ": {"at 17° from the normal to the ac plane": 8.4, "at 6° from [101]": 12, "at 16° from [11−1]": 43}, "hole_density_of_states_mass_mₑ": 13, "effective_density_of_valence_states_at_300_K_per_cm3": 1.1e+21, "valence_top_at": "near k = (0.07, −0.14, 0.32)", "distance_to_the_next_valence_band_of_its_spin_eV": 1.35, "distance_to_the_valence_top_of_the_other_spin_eV": 1.38}, "structure": {"cell": {"a": 4.846, "b": 4.913, "c": 5.226, "alpha": 62.06, "beta": 89.72, "gamma": 60.77}, "sites": [["Mg", "1a", 0, 0, 0], ["Al", "1a", 0.2964, 0.4177, 0.8691], ["Al", "1a", 0.7873, 0.4323, 0.3655], ["V", "1a", 0.4945, 0.0099, 0.4767], ["O", "1a", 0.0834, 0.5019, 0.1658], ["O", "1a", 0.2113, 0.9071, 0.6589], ["O", "1a", 0.4263, 0.9114, 0.1669], ["O", "1a", 0.5815, 0.2409, 0.6605], ["O", "1a", 0.6723, 0.2536, 0.1719], ["O", "1a", 0.9081, 0.5393, 0.6516]], "relaxed_in": "r²SCAN+U (U = 1 eV on V)", "starting_structure": "a calculated one from the Alexandria database"}, "ground_state": {"method": "r²SCAN+U", "program": "dft", "energy_above_hull_meV_per_atom": 57, "magnetic_order": "ferromagnetic"}, "notes_on_the_results": {"notes": ["HSE06 puts the conduction bottom at zone-boundary point k = (0.5, 0, −0.5), so the electrons' masses may differ from these.", "The gap of these bands, 1.40 eV, is well under HSE06's, 3.09, but HSE06 can overstate the gaps of such compounds, so either may be the nearer."], "on_the_method": {"known_error": "We have no test on magnets or on bands as narrow as its electrons' and holes', whose masses depend strongly on the functional and the U, and whose real carriers often hop as small polarons."}}, "run_times": {"this_property": ["r²SCAN+U single point with band energies, 5 runs (10 atoms, 8×8×8 k-mesh, spin-polarised): from 19 s (bands at 1 k-point) to 31 s (bands at 320 k-points) on 16 vCPUs (AMD EPYC), summing to 2.0 min.", "BoltzTraP2, band interpolation and Boltzmann transport (10 atoms, 3 bands, 596 irreducible k-points): 6 s on 4 vCPUs (AMD EPYC).", "Together these used 33 vCPU-minutes."]}}